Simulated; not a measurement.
{"formula": "HoPtIn", "space_group": "P-62m", "property": "Bader charges", "method": {"name": "r²SCAN, with Bader's analysis of the density", "program": "our DFT code", "known_error": "In our tests on ten compounds of lanthanides with 4f in the core, our DFT code's charge on the lanthanide was 0.03 to 0.08 e higher than VASP's, and no other element's differed by more."}, "notes": ["Sites are numbered by element in the order of the structure's list, and are given only where an element's atoms differ by 0.05 e or more.", "A Bader charge is not an oxidation state: in a salt it's usually smaller, and in an alloy it also counts how the atoms share the space.", "Our own script averages the atoms' charges, and gives any maximum of the density on a bond between two like atoms of a non-metal or metalloid to those atoms.", "Electrons between the atoms, as in an electride, count as an atom's unless the density has a maximum there.", "The values leave out spin–orbit coupling.", "The remaining notes are on the crystal's structure and ground state.", "Ho is calculated as trivalent, with its 4f electrons held in the core, so their moment and levels are left out. Its PAW file is pslibrary's, regenerated with an added f projector that was set by agreement with VASP.", "The ground state's values with spin–orbit coupling are our DFT code's without it, plus the changes that VASP finds in r²SCAN, since our DFT code can't add it with our PAW files that hold 4f electrons in the core."], "caution": "The crystal's structure or ground state is in some doubt; see the notes after the results.", "values": {"mean_charges_e": {"Ho": 1.65, "Pt": -1.76, "In": 0.12}, "charges_of_unlike_sites_e": {"Pt1": -1.59, "Pt2": -1.85}, "mean_basin_volumes_Å3": {"Ho": 16.1, "Pt": 27.0, "In": 20.8}}, "structure": {"cell": {"a": 7.611, "c": 3.823}, "sites": [["Ho", "3f", 0.4059, 0, 0], ["Pt", "1a", 0, 0, 0], ["Pt", "2d", "1/3", "2/3", 0.5], ["In", "3g", 0.7389, 0, 0.5]], "relaxed_in": "r²SCAN", "starting_structure": "a calculated one from the Materials Project"}, "ground_state": {"method": "r²SCAN", "program": "our DFT code", "energy_above_hull_meV_per_atom": 0, "magnetic_order_without_4f_moments": "none"}, "notes_on_the_results": {"notes": ["The remaining notes are on the crystal's structure and ground state.", "Learned potentials relaxed some other structures of this formula and put them higher, and DFT didn't calculate them, so one may still be lower."]}, "run_times": {"this_property": ["Our DFT code, r²SCAN single point with Bader charges (9 atoms, 637 k-points): 48 s on 4 vCPUs (AMD EPYC)."]}}